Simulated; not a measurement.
{"formula": "K3NaSn3Se8", "space_group": "P4/nbm", "property": "the band gap as a Kohn–Sham gap plus an explicit derivative discontinuity", "method": {"name": "the GLLB-SC potential, starting from the crystal as relaxed in r²SCAN+rVV10", "program": "GPAW 26.7.0", "run_in": "GLLB-SC", "in_general": "Kuisma and colleagues' potential (2010) models exact exchange, and jumps when an electron is added. It runs self-consistently on the ground state's structure, in any antiferromagnetic order, without spin–orbit coupling. Against measured gaps (Tran and Blaha's list, 2017), at measured cells, ours err by 0.35 eV without bias for 29 common s–p semiconductors. They average 0.8 eV too high for 19 wide-gap insulators, and 0.9 too low for four copper(I) compounds. GPAW gives the levels and the discontinuity, and our own scripts find the band edges. Any check in JDFTx uses pseudopotentials from an atomic solver of our own, since it can't read GPAW's files."}, "values": {"band_gap_in_GLLB-SC_in_eV": 2.94, "excess_of_the_least_direct_gap_over_the_band_gap_in_GLLB-SC_in_eV": 0.04}, "structure": {"origin_choice": 2, "cell": {"a": 8.1, "c": 13.712}, "sites": [["K", "2a", 0.25, 0.25, 0], ["K", "4g", 0.25, 0.25, 0.2743], ["Na", "2c", 0.75, 0.25, 0], ["Sn", "2d", 0.75, 0.25, 0.5], ["Sn", "4h", 0.75, 0.25, 0.2445], ["Se", "8m", 0.0671, 0.9329, 0.145], ["Se", "8m", 0.0837, 0.9163, 0.6232]], "relaxed_in": "r²SCAN+rVV10", "starting_structure": "a measured one from the Crystallography Open Database"}, "notes_on_the_results": {"notes": ["Band gap in GLLB-SC, by GPAW, on the structure that r²SCAN+rVV10 gave: 2.94 eV, indirect, from a point near k = (0.14, 0.14, 0) to Γ. At their nearest, the two edges' k-points lie 0.15 Å⁻¹ apart. The least direct gap is 2.97 eV, at Γ. Here k is in the reciprocal axes of the conventional cell.", "The Kohn–Sham levels lie 2.02 eV apart, and the derivative discontinuity raises the empty ones by 0.92 eV.", "Band gap in r²SCAN+rVV10 itself, by our DFT code in the ground state: 1.84 eV, direct, at Γ."]}, "run_times": {"this_calculation": ["GPAW, GLLB-SC ground state and band-edge search (30 atoms, 18 k-points): 49 min on 16 vCPUs (AMD EPYC)."]}}